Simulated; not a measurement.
{"formula": "Ca3Hf2ZrP6", "space_group": "C2/m", "property": "optical response and colour of a metal", "method": {"name": "r²SCAN", "program": "dft", "known_error": "In our tests on 21 metals, its reflectance near 633 nm missed the measured one by 4 percentage points in the median, but by 19 to 28 in copper, TiN and AuAl₂, and in an earlier test by 38 in VN."}, "notes": ["The spectrum is that of independent particles, without local fields or spin–orbit coupling. The free electrons' damping isn't calculated, but taken as 0.1 eV. The transitions between bands are smeared by 0.1 eV, and their lifetimes, which would smooth peaks and dips, are left out.", "A reflectance is a flat surface's at normal incidence, and the colour is that of its mirror reflection in daylight. They and ε are means over polarisations. The film is free-standing and has that mean ε, and the sunlight is AM1.5G. The sphere is far smaller than the wavelength, and a value for a range is a mean over photon energy. The dip is the lowest clear local minimum from 390 to 750 nm, and its place is only rough.", "The lowest plasmon is taken as the first energy at which ε₁ rises through zero with an ε₂ under 2, or under 5 if that zero is sharp. The strongest peak of energy loss can lie far higher. Over 8 eV ε₁ often grazes zero, so the plasmon can be many eV wide, and another zero could have counted. Its energy hasn't been tested against measurement."], "values": {"unscreened_plasma_energy_of_free_electrons_eV": 2.04, "least_unscreened_plasma_energy_over_polarisations_eV": 1.75, "polarisation_of_plasmon_and_onset": "in the direction in which the crystal conducts best", "lowest_plasmon_eV": 17.18, "interband_onset_eV": null, "reflectance_percent": {"450 nm": 29, "550 nm": 46, "633 nm": 45, "650 nm": 45}, "permittivity_at_633_nm": {"ε1": 4.7, "ε2": 16}, "dip_in_reflectance": {"wavelength_nm": 420, "reflectance_percent": 27}, "interband_ε2": {"0.5 eV": 1.0, "0.75 eV": 0.23, "1 eV": 3.5, "1.25 eV": 17, "1.5 eV": 19, "2 eV": 15, "3 eV": 5.9, "5 eV": 9.9}, "colour_CIELAB": {"L*": 72, "a*": -5, "b*": 17, "C*": 18}, "sunlight_absorbed_by_an_opaque_piece_percent": 59, "daylight_through_a_10_nm_film_percent": 36, "width_of_hyperbolic_range_eV": 0.0, "absorption_of_a_small_sphere_in_water_um2_per_um3": {"400 to 700 nm": 17, "700 to 1350 nm": 3.6}, "mean_interband_ε2_from_800_to_2500_nm": 8.3}, "structure": {"cell": {"a": 6.655, "b": 11.525, "c": 6.954, "beta": 108.6}, "sites": [["Ca", "2a", 0, 0, 0], ["Ca", "4g", 0, 0.3341, 0], ["Hf", "4h", 0, 0.1668, 0.5], ["Zr", "2d", 0, 0.5, 0.5], ["P", "4i", 0.2385, 0, 0.7224], ["P", "8j", 0.2422, 0.3322, 0.7227]], "relaxed_in": "r²SCAN", "starting_structure": "a calculated one from the Alexandria database"}, "ground_state": {"method": "r²SCAN", "program": "dft", "energy_above_hull_meV_per_atom": 0, "magnetic_order": "none"}, "notes_on_the_results": {"notes": ["The free electrons' plasma energy is 2.04 eV (2.2 along a, 2.2 along b and 1.7 perpendicular to the ab plane). The plasmon is given for light polarised in the direction in which the crystal conducts best. That polarisation's ε₁ first rises through zero at 0.52 eV, but with an ε₂ of 4.3 that is too damped to count as a plasmon. With such a loss a zero counts only if its width is under a fifth of its energy, and this one's width is 0.11 eV, which depends on the assumed damping. The lowest zero that is sharp, or has little loss, is the plasmon at 17.18 eV.", "Up to 8 eV, the mean ε₂ of the transitions between bands has local peaks of 20 at 1.4 eV and 10 at 4.5 eV. For light polarised in the direction in which the crystal conducts best, the ε₂ of the transitions between bands is already over 1 at 0.3 eV, the lowest energy that is looked at, so no onset is given. But it falls under 1 higher up. Counting only energies below 5 eV, it stays there longest from 0.55 eV, and that stretch ends at 0.90 eV. A clear window, in which it stays under 1 just above the plasmon, is looked for only where the plasmon lies under 5 eV.", "At 633 nm, by axis, ε is 3.5 + 19i along b, 3.8 + 19i along a and 6.7 + 8.8i perpendicular to the ab plane. Depending on the polarisation, the reflectance runs from 34 to 50%, a contrast of 16 points.", "Between 0.5 and 5 eV, a small sphere of it in water absorbs with its most prominent peak at 2.52 eV, where its cross-section for each volume is 25 μm² per μm³ and ε is −0.59 + 7.5i for the polarisation that absorbs most. By 5 eV that cross-section has risen further, to 39. The sphere's plasmon needs ε₁ near −3.5 and a small ε₂.", "From 2.15 eV to 2.56 eV, ε₁ is negative for one polarisation and positive for another, and that is the widest of several such stretches. But to count as hyperbolic it has to be larger in size than ε₂ in both, and no such range is 0.05 eV wide. Within that stretch it comes nearest at 2.36 eV, where ε is −3.2 + 11i along b and 6.5 + 6.9i perpendicular to the ab plane."]}, "run_times": {"this_property": ["r²SCAN single point with independent-particle optics (12 atoms, 256 k-points, 128-point k-mesh for the optics, 165 bands, k·p interpolation between the k-points): 49 s on 16 vCPUs (AMD EPYC)."]}}